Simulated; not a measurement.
{"material": "amorphous SiO₂/largely crystalline HfO₂ with an oxide layer of 50% Ge and 50% Lu", "family": "dipole layers between amorphous silica and largely crystalline hafnia", "design": {"dopant": "Ge", "codopant": "Lu", "share": 50}, "added_cations_1e14_per_cm2": {"Ge": 3.63, "Lu": 3.63}, "method": "Learned potentials made this structure. NEP89 quenched the two films, and PET-MAD relaxed them, and then, with every mass set to 25 u, melted the middle of the stack at 5000 K, held it at 3200 K for 4.5 ps, cooled it to 1400 K in 9 ps and then to 100 K, and relaxed it. r²SCAN at 500 eV (PAW, Γ point, dipole correction) then relaxed it for up to 12 steps, towards 0.12 eV/Å. Atoms tagged 0 stayed where the potentials put them, and those tagged 2 moved as one body. The undoped stacks' and crystalline oxides' values were calculated beforehand in the DFT code, with the same PAW files. A threshold shift is the vacuum step of a blank, which is the same stack with a layer of HfO₂, less this stack's.", "check_against_measurements": "This method missed its check: for six elements, differences between mean shifts were 0.32 V off, where 0.25 was allowed and predicting no change gives 0.44. That supports a large change's direction, and not its size. The other quantities are unchecked. No measured shift was compared for Ge. No measured shift was compared for Lu.", "limits": "There is no silicon channel, gate metal or fixed charge, and the layer was put at the interface by hand. The potentials have no explicit long-range electrostatics. PET-MAD's energies favour large dipoles more than r²SCAN's do, so it probably exaggerates differences between layers. The slab's free faces can set its gap. The melt's height is fixed by an assumed volume for each oxide, which the added thickness mostly repeats.", "note": "This is one small glass. Its step scatters from glass to glass by 0.6 to 1.2 V, depending on the layer, so only the mean of many is a prediction. A state's shares are as the DFT code divides it among the atoms, and another division would give other shares.", "zero_of_the_shifts": "The blank only adds HfO₂ to HfO₂, which should shift nothing, yet its vacuum step lies 0.26 ± 0.05 V from that of the stack with no layer, for an unknown cause. So the zero of these shifts is unsure by about that much, and those from the blank were mostly more negative than the measured ones. This layer's mean shift is negative from the blank and positive from the stack with no layer, so the calculation doesn't show which way it moves a threshold.", "threshold_shift_of_all_cells_V": {"mean": -0.124, "standard_error": 0.075, "cells": 124, "mean_from_the_stack_with_no_layer": 0.142}, "r2SCAN": {"vacuum_step_hafnia_less_silica_eV": -0.929, "slab_gap_eV": 4.391, "highest_filled_state_shares": {"O": 0.95, "Si": 0.0, "Hf": 0.04, "Ge": 0.0, "Lu": 0.01}, "lowest_empty_state_shares": {"O": 0.43, "Si": 0.0, "Hf": 0.55, "Ge": 0.01, "Lu": 0.0}, "threshold_shift_V": -0.999, "largest_force_left_eV_per_angstrom": 0.118, "dopants": {"Ge": {"effective_coordination_number": 3.88, "oxygen_bond_angstrom": 1.751, "share_of_its_oxygens_on_Si": 0.13, "share_of_its_oxygens_on_Hf": 0.73}, "Lu": {"effective_coordination_number": 5.08, "oxygen_bond_angstrom": 2.191, "share_of_its_oxygens_on_Si": 0.42, "share_of_its_oxygens_on_Hf": 0.74}}, "Si_O_Si_bridges": 43, "oxygens_on_one_Si": 10, "O_O_bonds": 0}, "structure_from_the_learned_potentials": {"cell_angstrom": [10.5, 10.5, 29.0], "elements": "O O O O Si O O Si Si Si O O Si O O O O Si Si O O O O O Si Si O Si O O O O O Si Si Si O Si Si Si Si O O O O O O Si O O O O O O O O O O Si Si Si O O Si O O Si O O O Si O O O O O Hf O O Hf O O O O Hf O O O O O O O Hf O Hf O Hf O O Hf O O Hf Hf Hf Hf O Hf Hf O O Hf O O Hf O O O O O O Hf Hf O Hf O O O O O Hf Hf Hf O O Hf O Hf O O Hf O O O Ge O Ge Ge O Lu O O O Ge O O O Lu Lu O O O O O Lu O", "tags": "1011010000011000100100010110010101111111100011011001010111101110100100012111122221221221111122111222111211122112121221212111211212122222122112221111111111111111111111", "positions_angstrom": [[2.429, 6.381, 10.448], [8.428, 9.501, 7.376], [1.238, 2.627, 9.568], [4.752, 2.541, 18.691], [6.46, 1.243, 5.899], [7.129, 6.323, 11.316], [7.334, 5.438, 5.616], [0.918, 10.482, 6.413], [5.293, 10.36, 8.144], [8.407, 6.592, 6.075], [3.147, 2.494, 5.982], [6.65, 5.759, 13.886], [6.639, 7.81, 10.973], [2.041, 4.934, 5.952], [6.105, 4.55, 7.866], [6.341, 0.931, 7.492], [4.989, 10.438, 9.734], [0.314, 2.493, 8.226], [7.405, 8.448, 8.071], [3.15, 8.634, 9.243], [0.814, 1.424, 7.136], [8.409, 8.034, 5.244], [5.873, 8.886, 7.683], [4.677, 5.25, 10.106], [0.693, 5.272, 6.82], [7.649, 2.46, 16.492], [5.115, 1.732, 12.117], [3.574, 0.929, 6.028], [9.287, 2.164, 8.619], [5.245, 2.829, 9.744], [3.861, 0.274, 7.503], [3.542, 9.878, 11.86], [2.281, 0.068, 5.515], [1.601, 9.21, 9.052], [2.686, 0.372, 12.857], [9.856, 4.662, 11.419], [3.823, 6.471, 12.648], [1.029, 6.586, 9.647], [8.805, 2.227, 10.169], [7.294, 5.202, 12.491], [3.539, 9.909, 10.245], [7.872, 6.982, 7.567], [10.147, 10.115, 5.465], [5.003, 0.852, 5.229], [3.552, 0.878, 14.135], [0.63, 8.153, 9.766], [0.218, 3.897, 7.485], [6.061, 2.512, 11.129], [2.038, 0.074, 9.861], [9.927, 5.966, 6.049], [1.153, 6.205, 8.048], [5.008, 7.698, 10.802], [7.592, 0.254, 5.239], [0.972, 7.329, 13.427], [3.555, 4.084, 7.993], [7.349, 1.684, 10.521], [2.413, 5.477, 14.924], [6.584, 3.834, 11.986], [0.889, 2.293, 11.138], [6.264, 4.364, 6.234], [3.952, 6.425, 10.949], [9.959, 1.501, 11.078], [10.376, 5.848, 10.47], [4.898, 4.13, 8.906], [8.857, 3.816, 10.473], [6.743, 2.852, 5.784], [3.355, 4.049, 6.367], [0.612, 3.736, 11.868], [0.94, 9.397, 7.617], [4.732, 4.597, 5.679], [8.635, 9.6, 5.766], [7.409, 8.446, 9.711], [4.597, 9.443, 21.955], [8.529, 7.75, 20.116], [0.331, 4.42, 19.863], [7.47, 2.668, 18.104], [7.411, 6.058, 19.7], [7.366, 0.697, 23.715], [2.068, 9.442, 21.749], [0.826, 2.444, 23.337], [7.365, 7.699, 23.727], [3.183, 0.317, 20.031], [7.365, 4.192, 23.721], [4.922, 4.198, 23.764], [4.442, 3.191, 16.886], [4.922, 7.692, 23.766], [4.601, 2.446, 21.95], [5.799, 4.713, 19.759], [6.081, 9.866, 17.918], [8.304, 4.124, 20.038], [5.328, 5.015, 17.113], [3.162, 9.504, 17.754], [6.071, 2.444, 23.344], [9.844, 9.443, 21.958], [10.02, 7.525, 17.972], [5.738, 9.809, 14.847], [4.509, 0.478, 18.555], [4.924, 0.696, 23.766], [7.317, 5.952, 21.766], [6.069, 9.443, 23.347], [1.707, 9.926, 13.71], [0.968, 7.126, 19.48], [0.112, 8.88, 14.382], [0.82, 5.944, 23.34], [6.53, 2.774, 19.841], [7.145, 9.398, 16.27], [8.693, 0.455, 19.948], [3.483, 7.694, 22.235], [6.065, 5.945, 23.347], [0.379, 5.43, 17.315], [7.583, 0.885, 13.216], [8.73, 7.696, 22.248], [6.013, 0.741, 19.985], [7.315, 9.445, 21.762], [4.422, 6.108, 18.902], [4.6, 5.946, 21.947], [10.178, 4.198, 23.768], [10.393, 2.316, 17.936], [2.119, 7.697, 23.713], [6.198, 2.732, 15.692], [9.846, 5.947, 21.954], [9.634, 3.996, 18.294], [7.385, 9.595, 19.611], [4.0, 1.152, 16.62], [3.486, 4.195, 22.232], [6.542, 7.526, 15.898], [6.012, 7.324, 19.128], [2.072, 2.446, 21.749], [3.476, 7.61, 20.103], [2.119, 4.191, 23.706], [2.185, 9.075, 19.54], [3.488, 0.694, 22.232], [8.734, 4.196, 22.247], [10.179, 0.695, 23.766], [9.848, 2.448, 21.954], [0.824, 9.442, 23.339], [0.441, 9.32, 18.658], [8.736, 0.695, 22.244], [2.119, 0.692, 23.703], [3.14, 4.794, 19.882], [2.864, 10.111, 15.737], [2.07, 5.95, 21.753], [10.177, 7.692, 23.771], [7.321, 2.45, 21.76], [8.185, 9.82, 13.043], [8.443, 5.986, 17.921], [2.543, 6.876, 13.902], [2.001, 5.351, 16.636], [8.549, 3.776, 16.188], [7.122, 5.489, 16.056], [10.495, 7.808, 16.129], [6.838, 8.706, 12.363], [8.52, 9.027, 17.788], [1.56, 5.575, 20.031], [9.748, 9.361, 12.548], [8.527, 9.154, 14.716], [2.591, 3.723, 16.85], [5.709, 1.291, 14.042], [5.509, 7.808, 14.06], [8.114, 0.925, 16.286], [2.971, 6.464, 17.558], [8.921, 5.089, 12.679], [1.995, 1.573, 12.044], [0.928, 10.327, 16.01], [9.974, 0.371, 17.597], [3.455, 8.158, 14.789]]}, "structure_after_r2SCAN": {"cell_angstrom": [10.5, 10.5, 29.0], "elements": "O O O O Si O O Si Si Si O O Si O O O O Si Si O O O O O Si Si O Si O O O O O Si Si Si O Si Si Si Si O O O O O O Si O O O O O O O O O O Si Si Si O O Si O O Si O O O Si O O O O O Hf O O Hf O O O O Hf O O O O O O O Hf O Hf O Hf O O Hf O O Hf Hf Hf Hf O Hf Hf O O Hf O O Hf O O O O O O Hf Hf O Hf O O O O O Hf Hf Hf O O Hf O Hf O O Hf O O O Ge O Ge Ge O Lu O O O Ge O O O Lu Lu O O O O O Lu O", "tags": "1011010000011000100100010110010101111111100011011001010111101110100100012111122221221221111122111222111211122112121221212111211212122222122112221111111111111111111111", "positions_angstrom": [[2.443, 6.346, 10.418], [8.428, 9.501, 7.376], [1.235, 2.575, 9.575], [4.882, 2.072, 18.572], [6.46, 1.243, 5.899], [7.124, 6.158, 11.188], [7.334, 5.438, 5.616], [0.918, 10.482, 6.413], [5.293, 10.36, 8.144], [8.407, 6.592, 6.075], [3.147, 2.494, 5.982], [6.629, 5.511, 13.765], [6.648, 7.666, 10.914], [2.041, 4.934, 5.952], [6.105, 4.55, 7.866], [6.341, 0.931, 7.492], [4.993, 10.404, 9.728], [0.314, 2.493, 8.226], [7.405, 8.448, 8.071], [3.154, 8.59, 9.185], [0.814, 1.424, 7.136], [8.409, 8.034, 5.244], [5.873, 8.886, 7.683], [4.692, 5.187, 10.114], [0.693, 5.272, 6.82], [7.752, 2.029, 16.31], [5.121, 1.578, 12.024], [3.574, 0.929, 6.028], [9.287, 2.164, 8.619], [5.225, 2.774, 9.675], [3.861, 0.274, 7.503], [3.538, 9.741, 11.807], [2.281, 0.068, 5.515], [1.602, 9.171, 9.041], [2.641, 0.179, 12.819], [9.898, 4.582, 11.418], [3.865, 6.302, 12.586], [1.032, 6.554, 9.65], [8.806, 2.156, 10.161], [7.305, 5.04, 12.368], [3.547, 9.846, 10.203], [7.872, 6.982, 7.567], [10.147, 10.115, 5.465], [5.003, 0.852, 5.229], [3.546, 0.623, 14.087], [0.635, 8.12, 9.77], [0.218, 3.897, 7.485], [6.044, 2.383, 11.035], [2.054, 0.032, 9.839], [9.927, 5.966, 6.049], [1.153, 6.205, 8.048], [5.018, 7.617, 10.742], [7.592, 0.254, 5.239], [1.001, 7.032, 13.285], [3.555, 4.084, 7.993], [7.344, 1.584, 10.426], [2.47, 5.128, 14.75], [6.601, 3.678, 11.883], [0.888, 2.193, 11.143], [6.264, 4.364, 6.234], [3.958, 6.361, 10.916], [9.953, 1.413, 11.06], [10.409, 5.765, 10.462], [4.898, 4.13, 8.906], [8.88, 3.737, 10.492], [6.743, 2.852, 5.784], [3.355, 4.049, 6.367], [0.63, 3.636, 11.884], [0.94, 9.397, 7.617], [4.732, 4.597, 5.679], [8.635, 9.6, 5.766], [7.422, 8.396, 9.705], [4.735, 8.909, 21.779], [8.68, 7.223, 19.936], [0.47, 3.925, 19.656], [7.585, 2.234, 17.922], [7.545, 5.542, 19.534], [7.504, 0.162, 23.538], [2.206, 8.907, 21.573], [0.964, 1.909, 23.161], [7.503, 7.165, 23.55], [3.298, -0.191, 19.9], [7.503, 3.658, 23.545], [5.06, 3.663, 23.587], [4.552, 2.728, 16.771], [5.06, 7.157, 23.59], [4.739, 1.911, 21.774], [5.936, 4.224, 19.596], [6.133, 9.363, 17.803], [8.448, 3.614, 19.87], [5.443, 4.563, 16.975], [3.23, 9.067, 17.609], [6.208, 1.91, 23.167], [9.982, 8.908, 21.782], [10.113, 7.055, 17.833], [5.773, 9.463, 14.774], [4.599, 0.022, 18.434], [5.061, 0.162, 23.59], [7.454, 5.418, 21.59], [6.207, 8.909, 23.171], [1.706, 9.655, 13.617], [1.103, 6.624, 19.317], [0.139, 8.552, 14.298], [0.958, 5.41, 23.163], [6.664, 2.278, 19.676], [7.206, 8.999, 16.152], [8.802, -0.073, 19.726], [3.62, 7.159, 22.058], [6.203, 5.41, 23.171], [0.498, 4.98, 17.132], [7.627, 0.6, 13.121], [8.867, 7.161, 22.072], [6.134, 0.248, 19.84], [7.453, 8.911, 21.586], [4.565, 5.631, 18.739], [4.737, 5.411, 21.771], [10.316, 3.663, 23.592], [10.521, 1.87, 17.713], [2.257, 7.163, 23.537], [6.278, 2.286, 15.551], [9.983, 5.413, 21.778], [9.764, 3.533, 18.098], [7.456, 9.057, 19.451], [4.076, 0.724, 16.529], [3.623, 3.661, 22.055], [6.595, 7.137, 15.802], [6.155, 6.851, 19.023], [2.21, 1.912, 21.573], [3.601, 7.103, 19.932], [2.257, 3.656, 23.53], [2.296, 8.556, 19.374], [3.625, 0.16, 22.056], [8.871, 3.662, 22.07], [10.316, 0.161, 23.59], [9.986, 1.913, 21.778], [0.962, 8.907, 23.162], [0.536, 8.823, 18.527], [8.874, 0.161, 22.067], [2.256, 0.157, 23.526], [3.282, 4.289, 19.674], [2.887, 9.748, 15.643], [2.207, 5.416, 21.577], [10.314, 7.158, 23.594], [7.459, 1.915, 21.584], [8.252, 9.543, 12.948], [8.539, 5.499, 17.734], [2.549, 6.584, 13.821], [2.123, 4.914, 16.465], [8.638, 3.34, 15.978], [7.204, 5.095, 15.905], [10.514, 7.379, 15.977], [6.865, 8.468, 12.335], [8.58, 8.546, 17.646], [1.707, 5.068, 19.844], [9.815, 9.107, 12.439], [8.56, 8.774, 14.574], [2.72, 3.288, 16.621], [5.715, 0.931, 13.898], [5.518, 7.485, 13.998], [8.212, 0.484, 16.163], [3.1, 6.007, 17.403], [8.925, 5.01, 12.648], [1.951, 1.424, 12.066], [0.941, 9.88, 15.94], [9.991, -0.084, 17.594], [3.441, 7.849, 14.735]]}, "run_times": ["melt and quench of 2 cells with the learned potential PET-MAD, 64 runs (166 atoms): 2,081 to 5,269 s each on 4 vCPUs (AMD EPYC, Intel Xeon).", "r²SCAN relaxation, 128 runs (166 atoms): 111 to 739 s each on 16 vCPUs (AMD EPYC, Intel Xeon).", "HSE06 single point, 4 runs (166 atoms): 415 to 2,049 s each on 16 vCPUs (AMD EPYC, Intel Xeon)."]}